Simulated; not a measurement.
{"formula": "K2BaP2O7", "space_group": "R32", "property": "spin–orbit splittings at the band edges", "method": {"name": "r²SCAN with spin–orbit coupling", "program": "dft", "known_error": "In our tests on 11 semiconductors with no atom heavier than tellurium, r²SCAN's split-off energies were typically 5% under the measured ones (in Carrier and Wei, arXiv:cond-mat/0403409), while its gaps are usually too narrow, and its spin splittings have had only one test against measurement (Sakano et al., arXiv:1205.3005)."}, "notes": ["The bands, and so the gap, were made self-consistent with spin–orbit coupling, with no atom moved.", "Coordinates of k are in the reciprocal axes of the conventional cell.", "The remaining notes are on the crystal's structure and ground state.", "The gap in r²SCAN is typically 20 to 30% too narrow, by our tests."], "values": {"r²SCAN_gap_without_the_coupling_eV": 5.17, "r²SCAN_gap_with_the_coupling_eV": 5.17, "valence_top_at": "near k = (0.01, 0.07, 1.49)", "conduction_bottom_at": "Γ", "valence_spin_splitting_meV": 3, "valence_spin_splitting_coefficient_α_eV_Å": "under 0.05", "conduction_spin_splitting_meV": 0, "conduction_spin_splitting_coefficient_α_eV_Å": "under 0.05"}, "structure": {"cell": {"a": 5.672, "c": 22.648}, "sites": [["K", "6c", 0, 0, 0.1912], ["Ba", "3a", 0, 0, 0], ["P", "6c", 0, 0, 0.4288], ["O", "3b", 0, 0, 0.5], ["O", "18f", 0.04, 0.2779, 0.5872]], "relaxed_in": "r²SCAN", "starting_structure": "a calculated one from the Alexandria database"}, "ground_state": {"method": "r²SCAN", "program": "dft", "energy_above_hull_meV_per_atom": 71, "magnetic_order": "none"}, "notes_on_the_results": {"notes": ["Without the coupling, neither edge is a threefold level that lies clear of the other bands, so no split-off energy is given.", "Spins at the valence edge: the band's two branches lie 3.2 meV apart. The edge lies 0.099 Å⁻¹ from the zone-boundary point k = (0, 0, 1.5), where time reversal makes them meet, and 1.4 meV higher than the band there. Near that point they have no splitting that is linear in k, or one with a coefficient under 0.05 eV Å. The fit gives about 0.017, which is too small to be resolved here.", "Spins at the conduction edge: the band's two branches lie within 1 meV of each other. Near Γ they have no splitting that is linear in k, or one with a coefficient under 0.05 eV Å."]}, "run_times": {"this_property": ["r²SCAN+SOC single point with band energies (12 atoms, 49 k-points, with a search for the band edges over many further k-points): 22 s on 16 vCPUs (Intel Xeon)."]}}